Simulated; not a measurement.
{"formula": "Pr3NbO7", "space_group": "Cmcm", "property": "refractive index and optical absorption", "method": {"name": "r²SCAN by independent particles, moved to HSE06's gap, without excitons, local fields, phonons or spin–orbit coupling", "program": "our DFT code"}, "notes": ["The 4f electrons of Pr are held in the core, so every transition from or to them is missing, and the real crystal can absorb light below these onsets.", "The onsets share the error of HSE06's gap. In our tests on 35 oxides of early transition metals to which it gave over 4 eV, HSE06's gap was always wider than the measured one, mostly an edge of absorption, by 1.0 eV on average.", "Coordinates of k are in the reciprocal axes of the conventional cell.", "The remaining notes are on the crystal's structure and ground state.", "Pr is calculated as trivalent, with its 4f electrons held in the core, so their moment and levels are left out. Its PAW file is pslibrary's, regenerated with an added f projector that was set by agreement with VASP.", "Pr's filled 4f level can really lie above the anions' bands, and narrow the gap greatly.", "The gap in r²SCAN is usually too narrow, unless a real 4f level lies inside it."], "values": {"refractive_index_at_long_wavelengths": 2.1, "electronic_permittivity": 4.4, "refractive_index_at_589_nm": 2.15, "refractive_index_at_589_nm_by_polarisation": {"along a": 2.17, "along b": 2.15, "along c": 2.13}, "birefringence_at_long_wavelengths": 0.034, "birefringence_at_589_nm": 0.038, "abbe_number": 30, "onset_of_direct_absorption_at_1_per_μm_eV": 4.65, "onset_above_band_gap_eV": 0.36, "onset_of_direct_absorption_at_10_per_μm_eV": 4.96, "direct_absorption_at_589_nm_per_μm": 0, "efficiency_of_an_ideal_solar_cell_0.5_μm_thick_by_direct_absorption_percent": 0.0}, "structure": {"cell": {"a": 11.085, "b": 7.532, "c": 7.723}, "sites": [["Pr", "4a", 0, 0, 0], ["Pr", "8g", 0.2245, 0.3009, 0.25], ["Nb", "4b", 0, 0.5, 0], ["O", "4c", 0, 0.4304, 0.25], ["O", "8g", 0.1307, 0.0248, 0.25], ["O", "16h", 0.1253, 0.3147, 0.536]], "relaxed_in": "r²SCAN", "starting_structure": "a calculated one from the Materials Project"}, "ground_state": {"method": "r²SCAN", "program": "our DFT code", "energy_above_hull_meV_per_atom": 0, "magnetic_order_without_4f_moments": "none"}, "notes_on_the_results": {"notes": ["Every transition is moved up by 0.99 eV, which makes the least direct gap 4.32 eV, as in HSE06. The band gap in HSE06 is 4.29 eV, and without phonons nothing is absorbed between the two.", "The transition across r²SCAN's least direct gap, at the zone-boundary point k = (1, 0, 0), is forbidden or nearly so: its Kane energy 2|p|²/m is under 0.01 eV. The first transition at that point whose mean Kane energy is 1 eV or more lies 1.44 eV higher.", "Direct absorption that is under 1 per μm, but can still matter in a thick piece, begins at the least direct gap of 4.32 eV.", "Some polarisation reaches 1 per μm at 4.59 eV, and at 4.78 eV all of them do, a spread of 0.19 eV. By axis, it is first reached at 4.78 eV along a, 4.62 eV along b and 4.59 eV along c.", "Up to 11 eV, the mean ε₂, smoothed, has peaks of 4.4 at 6.1 eV, 4.3 at 7.4 eV and 7.2 at 10.1 eV."], "on_the_method": {"known_error": "We have no test with 4f electrons held in the core, and in our tests on 54 other crystals with direct gaps over 1.2 eV, it missed the refractive index measured below the gap by 3% on average."}}, "run_times": {"this_property": ["Our DFT code, HSE06 single point with band energies (22 atoms, 3×3×3 k-mesh, bands at 7 k-points): 3.8 min on 16 vCPUs (AMD EPYC).", "Our DFT code, r²SCAN single point with independent-particle optics, 2 runs (22 atoms, 48 k-points): 27 s (1 k-point for the optics, 76 empty bands) and 8.2 min (109 empty bands) on 4 vCPUs (AMD EPYC).", "Together these used 95 vCPU-minutes."]}}